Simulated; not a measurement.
{"formula": "Sr3In2Si2", "space_group": "Immm", "property": "band gap", "method": {"name": "HSE06, without phonons or spin–orbit coupling", "program": "dft", "known_error": "In our tests HSE06 closed several narrow gaps, of up to 0.3 eV, and an optical one of 0.75 eV. A zero can also be false where the real crystal has a lower symmetry."}, "values": {"band_gap_eV": 0.0, "band_gap_with_spin_orbit_eV": null}, "structure": {"cell": {"a": 4.343, "b": 4.875, "c": 19.949}, "sites": [["Sr", "2a", 0, 0, 0], ["Sr", "4j", 0.5, 0, 0.1869], ["In", "4i", 0, 0, 0.4301], ["Si", "4j", 0.5, 0, 0.3535]], "relaxed_in": "r²SCAN", "starting_structure": "a calculated one from the Alexandria database"}, "ground_state": {"method": "r²SCAN", "program": "dft", "energy_above_hull_meV_per_atom": 67, "band_gap_eV": 0.0, "magnetic_order": "none"}, "notes_on_the_results": {"notes": ["HSE06 with spin–orbit coupling wasn't run, since so plain a metal would have no gap with it either."]}, "run_times": {"this_property": ["HSE06 single point with band energies (7 atoms, 64 k-points, bands at 6 k-points): 17 s on 16 vCPUs (AMD EPYC)."]}}